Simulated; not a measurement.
{"series": "ScCp2Cl* + H* → ScCpCl* + CpH* (CpH is cyclopentadiene, C5H6) (Cp is cyclopentadienyl, C5H5), on the clean faces of conductors", "what_changes": "the face", "about": "These values are gathered from the members' own records, and the series may have further members that aren't given here. A pair of members is compared in the methods that have both. The methods disagree on it if two put it in opposite orders, each by more than any stated margin, and it's otherwise too close to tell if one is within that margin. Signs are counted likewise. A percentage is null where the mean size is within the margin. Agreement between methods doesn't show that they're right.", "quantities": [{"quantity": "the reaction's energy, in eV", "methods_and_checks": ["Plane-wave PAW DFT. rev-vdW-DF2 made the structures and vibrations, from starts that learned potentials proposed, and r²SCAN+rVV10, optB88-vdW and RPBE are single points on those structures. optB88-vdW is close kin to rev-vdW-DF2, so their agreement shows little, and RPBE has no dispersion, so it binds large fragments too weakly. A star marks what is adsorbed. Each fragment is alone in its cell on a clean face, where a film that grows is crowded and rough. Energies are electronic, with no zero-point energy unless they say so. Against 9 binding energies of H, O and small molecules on Ru, Rh and Ir, derived from measurements, the mean absolute error was 0.33 eV (29% of the mean size) in rev-vdW-DF2, 0.49 (43%) in r²SCAN+rVV10, 0.33 (29%) in optB88-vdW and 0.29 (25%) in RPBE. In rev-vdW-DF2, all of them were too strong. RPBE's error is mostly that of NH₃ and two alkanes, which it binds too weakly or not at all. In rev-vdW-DF2, 7 differences between them of over 0.2 eV (0.61 on average) were 25% off, and 100% had the right sign. So rev-vdW-DF2 missed our pass mark (0.2 eV and 25%, with differences under 50% off and 85% right in sign). Trends between faces are barely tested. No measured case had a halogen, a precursor or a large ligand, or was on Mo or a compound. In all 26 whole reactions that were checked against tabulated enthalpies (of metal halides, carbonyls and RuO₄), all four methods put the way from the gaseous precursor to the film too far uphill, by a mean 1.6 to 1.9 eV a molecule (47% to 57% of the mean size). Their spread doesn't show this error, and how it's shared among the steps is unknown."], "members": [{"member": "Al₃Sc(111)", "note": "ScCp2Cl* is taken as it lands from the gas, with no full bond from its Sc to the slab. A form with one may be much lower, and may be the one in which it lands on another face.", "rev-vdW-DF2": 0.05, "r²SCAN+rVV10": 0.06, "optB88-vdW": 0.19, "RPBE": 0.28}, {"member": "ScSi(010)", "rev-vdW-DF2": 0.96, "r²SCAN+rVV10": 1.01, "optB88-vdW": 0.99, "RPBE": 0.91}], "agreement": {"margin": 0.05, "all methods but RPBE": {"on_each_member's_sign": {"agree": 1, "disagree": 0, "too_close_to_tell": 1}, "on_each_pair's_order": {"agree": 1, "disagree": 0}}, "all methods": {"on_each_member's_sign": {"agree": 1, "disagree": 0, "too_close_to_tell": 1}, "on_each_pair's_order": {"agree": 1, "disagree": 0}}, "r²SCAN+rVV10 against rev-vdW-DF2": {"on_each_member's_sign": {"agree": 1, "disagree": 0, "too_close_to_tell": 1}, "on_each_pair's_order": {"agree": 1, "disagree": 0}, "mean_difference": 0.03, "mean_absolute_difference_as_percent_of_the_mean_size": 5.9, "mean_absolute_difference_in_changes_between_members_as_percent_of_their_mean_size": 4.4}, "optB88-vdW against rev-vdW-DF2": {"on_each_member's_sign": {"agree": 1, "disagree": 0, "too_close_to_tell": 1}, "on_each_pair's_order": {"agree": 1, "disagree": 0}, "mean_difference": 0.085, "mean_absolute_difference_as_percent_of_the_mean_size": 16.8, "mean_absolute_difference_in_changes_between_members_as_percent_of_their_mean_size": 12.1}, "RPBE against rev-vdW-DF2": {"on_each_member's_sign": {"agree": 1, "disagree": 0, "too_close_to_tell": 1}, "on_each_pair's_order": {"agree": 1, "disagree": 0}, "mean_difference": 0.09, "mean_absolute_difference_as_percent_of_the_mean_size": 27.7, "mean_absolute_difference_in_changes_between_members_as_percent_of_their_mean_size": 30.8}}}, {"quantity": "the barrier, as the rise from the reactants to the highest of them, the top and the products, in eV", "methods_and_checks": ["Plane-wave PAW DFT. rev-vdW-DF2 made the structures and vibrations, from starts that learned potentials proposed, and r²SCAN+rVV10, optB88-vdW and RPBE are single points on those structures. optB88-vdW is close kin to rev-vdW-DF2, so their agreement shows little, and RPBE has no dispersion, so it binds large fragments too weakly. A star marks what is adsorbed. Each fragment is alone in its cell on a clean face, where a film that grows is crowded and rough. Energies are electronic, with no zero-point energy unless they say so. Against 15 barriers of small molecules on Ru, Rh, Ir and NiAl, derived from measurements (three are those of functionals that match molecular beams, one of them RPBE), the mean absolute error was 0.41 eV (46% of the mean size) in rev-vdW-DF2, 0.50 (55%) in r²SCAN+rVV10, 0.35 (39%) in optB88-vdW and 0.16 (18%) in RPBE. On average rev-vdW-DF2 put the 7 from the gas 0.56 eV (77%) too low, the 5 splittings on the surface 0.29 eV (31%) too low and the 3 recombinations 0.28 eV (22%) too high. In rev-vdW-DF2, 29 differences between them of over 0.2 eV (0.87 on average) were 58% off, and 86% had the right sign. So rev-vdW-DF2 missed our pass mark (0.2 eV and 25%, with differences under 50% off and 85% right in sign). RPBE met it. Trends between faces are barely tested. No measured case had a halogen, a precursor or a large ligand, or was on Mo or a silicide. In all 26 whole reactions that were checked against tabulated enthalpies (of metal halides, carbonyls and RuO₄), all four methods put the way from the gaseous precursor to the film too far uphill, by a mean 1.6 to 1.9 eV a molecule (47% to 57% of the mean size). Their spread doesn't show this error, and how it's shared among the steps is unknown."], "members": [{"member": "Al₃Sc(111)", "note": "The Sc–C distance is already 2.95 Å in the minimum before this saddle, which is past what counts as a bond. ScCp2Cl* is taken as it lands from the gas, with no full bond from its Sc to the slab. A form with one may be much lower, and may be the one in which it lands on another face.", "rev-vdW-DF2": 0.63, "r²SCAN+rVV10": 0.67, "optB88-vdW": 0.79, "RPBE": 1.19}, {"member": "ScSi(010)", "rev-vdW-DF2": 1.31, "r²SCAN+rVV10": 1.46, "optB88-vdW": 1.36, "RPBE": 1.36}], "agreement": {"margin": 0.05, "all methods but RPBE": {"on_each_member's_sign": {"agree": 2, "disagree": 0}, "on_each_pair's_order": {"agree": 1, "disagree": 0}}, "all methods": {"on_each_member's_sign": {"agree": 2, "disagree": 0}, "on_each_pair's_order": {"agree": 1, "disagree": 0}}, "r²SCAN+rVV10 against rev-vdW-DF2": {"on_each_member's_sign": {"agree": 2, "disagree": 0}, "on_each_pair's_order": {"agree": 1, "disagree": 0}, "mean_difference": 0.095, "mean_absolute_difference_as_percent_of_the_mean_size": 9.8, "mean_absolute_difference_in_changes_between_members_as_percent_of_their_mean_size": 16.2}, "optB88-vdW against rev-vdW-DF2": {"on_each_member's_sign": {"agree": 2, "disagree": 0}, "on_each_pair's_order": {"agree": 1, "disagree": 0}, "mean_difference": 0.105, "mean_absolute_difference_as_percent_of_the_mean_size": 10.8, "mean_absolute_difference_in_changes_between_members_as_percent_of_their_mean_size": 16.2}, "RPBE against rev-vdW-DF2": {"on_each_member's_sign": {"agree": 2, "disagree": 0}, "on_each_pair's_order": {"agree": 1, "disagree": 0}, "mean_difference": 0.305, "mean_absolute_difference_as_percent_of_the_mean_size": 31.4, "mean_absolute_difference_in_changes_between_members_as_percent_of_their_mean_size": 75.0}}}]}